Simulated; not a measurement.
{"formula": "CaO2", "space_group": "C2/c", "property": "surface energy and band edges", "of": {"face": "(1 0 -1)", "termination": "O, with Ca at 0.61 Å beneath it as cut"}, "method": {"name": "r²SCAN on a slab, with HSE06 for the band edges that are marked so", "program": "dft", "known_error": "In our tests on ten faces, ionisation energies were on average 0.4 eV off in HSE06 and 0.8 in r²SCAN, and up to 1.1 and 1.7 too low (MgO), and seven faces' affinities 0.3 and 0.4 eV off on average, and up to 0.9 and 1.2; the surface energy is untested."}, "notes": ["The cut breaks 16.0 Ca–O (2.44 Å) bonds per nm², for the two new faces together.", "The slab is bare and stoichiometric. A learned potential (PET-OMat) chose its cut and starting positions, from which r²SCAN relaxed it, with its middle held. A reconstruction may have been missed.", "The remaining notes are on the crystal's structure and ground state.", "The gap in r²SCAN is typically 20 to 30% too narrow, by our tests."], "structure": {"cell": {"a": 7.085, "b": 3.557, "c": 6.691, "beta": 118.87}, "sites": [["Ca", "4e", 0, 0.1578, 0.25], ["O", "8f", 0.1662, 0.3433, 0.0197]], "relaxed_in": "r²SCAN", "starting_structure": "a calculated one from the Open Quantum Materials Database", "slab": {"atoms": 42, "thickness_A": 20.7, "surface_cell": {"a": 3.56, "b": 7.01, "gamma": 90.0}}}, "values": {"surface_energy_J_per_m2": 0.55, "ionisation_energy_eV": 5.33, "electron_affinity_eV": 1.62, "ionisation_energy_hse06_eV": 6.16, "electron_affinity_hse06_eV": 0.85, "gap_at_face_eV": 3.71, "tensile_surface_stress_averaged_over_directions_N_per_m": 1.5, "outer_atoms_move_out_from_slab_middle_A": {"O": 0.01}}, "ground_state": {"method": "r²SCAN", "program": "dft", "energy_above_hull_meV_per_atom": 0, "magnetic_order": "none"}, "run_times": {"this_property": ["The learned potential PET-OMat, first guess at the structure, which DFT may not use (6 atoms): 6 s on 4 vCPUs (AMD EPYC).", "The learned potential PET-OMat, screening and relaxations of candidate slabs, 3 runs (at most 128 atoms): from 48 s (1 face) to 2.3 min (14 faces) on 16 vCPUs (AMD EPYC), summing to 3.9 min.", "r²SCAN relaxation in a fixed cell, 7 runs (cell with vacuum): from 11 s (30 atoms, 15 k-points, 3 steps) to 57 s (42 atoms, 60 k-points, 3 steps) on 16 vCPUs (AMD EPYC), summing to 2.8 min.", "r²SCAN single point, 5 runs: from 7 s (6 atoms, 162 k-points) to 26 s (30 atoms, 18 k-points, cell with vacuum) on 4 vCPUs (AMD EPYC), summing to 77 s.", "r²SCAN single point, 7 runs: from 13 s (30 atoms, 18 k-points, cell with vacuum) to 87 s (42 atoms, 126 k-points, cell with vacuum) on 16 vCPUs (AMD EPYC), summing to 3.6 min.", "r²SCAN single point with band energies, 2 runs (18 k-points, cell with vacuum): 31 s (42 atoms, bands at 28 k-points) and 56 s (48 atoms, bands at 35 k-points) on 16 vCPUs (AMD EPYC).", "r²SCAN single point with band energies, 2 runs (6 atoms, bands at 1 k-point): 5 s (81 k-points) and 5 s (108 k-points) on 4 vCPUs (AMD EPYC).", "HSE06 single point with band energies (6 atoms, 81 k-points, bands at 5 k-points): 8 s on 16 vCPUs (AMD EPYC).", "HSE06 single point, 3 runs (30 atoms, cell with vacuum): from 29 s (8 k-points) to 2.4 min (24 k-points) on 16 vCPUs (AMD EPYC), summing to 3.6 min.", "Together these used 4.2 vCPU-hours.", "These runs were for 3 cuts of its faces together."]}}